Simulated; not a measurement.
{"formula": "YCu7O12", "space_group": "Im-3", "property": "magnetic ground state among collinear orders", "method": {"name": "r²SCAN", "program": "dft", "known_error": "On insulators without a U in our tests, it told rightly whether a magnet has a net moment or is an antiferromagnet in 124 of 135, missed measured ordered moments by 0.4 μB on average, and gave an order to 9 of 22 that really have none. Its competing phases and elements may have used one too. Put on one zero, their energies agreed within 0.13 meV per atom in nine of ten, but about one magnetic run in fifty ended in another state."}, "notes": ["The moments are spins alone, and a site's is that within a sphere whose radius is about 0.4 of its atom's shortest bond.", "A label such as Cu2 counts that element's sites, in the structure's order."], "caution": "Some of these results are doubtful; see the notes after them.", "structure": {"cell": {"a": 7.227}, "sites": [["Y", "2a", 0, 0, 0], ["Cu", "6b", 0, 0.5, 0.5], ["Cu", "8c", 0.25, 0.25, 0.25], ["O", "24g", 0, 0.1691, 0.3075]], "relaxed_in": "r²SCAN", "starting_structure": "a calculated one from the Materials Project"}, "values": {"magnetic_order": "antiferromagnetic", "kind_of_order_is_decided_in_this_method": true, "net_moment_μB_per_formula_unit": 0.0, "site_moments_μB": {"Cu2": [0.76, -0.76]}, "list_of_orders": [{"order": "the ground state's order (spins opposed in all of the Cu2–Cu2 pairs at 3.61 Å)", "energy_meV_per_magnetic_atom": -97}, {"order": "spins opposed in 2/3 of the Cu2–Cu2 pairs at 3.61 Å", "energy_meV_per_magnetic_atom": -30}, {"order": "spins opposed in half of the Cu2–Cu2 pairs at 3.61 Å (0.4 to 0.7 μB on Cu)", "energy_meV_per_magnetic_atom": -18.4}, {"order": "no moments", "energy_meV_per_magnetic_atom": 0}]}, "ground_state": {"method": "r²SCAN", "program": "dft", "energy_above_hull_meV_per_atom": 24}, "notes_on_the_results": {"notes": ["By their coarse meshes of k-points, the list's energies can be several meV off.", "Spins are opposed in all of the Cu2–Cu2 pairs at 3.61 Å and in none at 5.11 Å. The spins form alternating (111) layers, 2.1 Å apart.", "This is the lowest state found from ten collinear starts. The list's distances and energies, per magnetic atom, are from rougher runs with fewer k-points, on the structure relaxed from parallel spins. With the two compared states relaxed and with the full k-points, this state lies 101 meV per magnetic atom below the state without moments. In the list, the states at −30, −18.4 and 0 are metals. The atoms that count as magnetic here are 4/7 of the Cu.", "Without a U, the gap in r²SCAN of a compound with moments on an open d shell can be several times too narrow."]}}